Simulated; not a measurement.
{"formula": "V3GaC", "space_group": "Cmcm", "property": "shifts of the vibrations at Γ with pressure", "method": {"name": "harmonic modes at Γ, from force constants by perturbation theory in r²SCAN, in cells with 2% less and more volume, with the shape and atoms relaxed", "program": "The DFT code, with our own scripts for the modes and their slopes", "known_error": "In our only test on a metal, Sb, the slope was nearly twice the measured one, while in 14 insulators without moments, half of 62 measured slopes, all under 10 cm⁻¹ per GPa, were met within 0.4."}, "notes": ["A Grüneisen parameter is −d ln ν/d ln V, and a slope is that times the frequency over the bulk modulus, both at zero pressure and 0 K.", "In our tests, two codes' Grüneisen parameters differed by up to 0.15 for lines above 170 cm⁻¹, and mostly by up to 0.4 for those from 90 to 150, and none under 90 was compared. For a line near 90 cm⁻¹ that pressure softens fast, they were −5.9 and −4.4.", "In our tests on 20 non-magnetic metals in r²SCAN, 1.5 times the k-points along each axis changed the highest line's Grüneisen parameter by 3% or less in 18, and by 10 and 14% in the other two.", "The k-points can move a metal's low modes far: in our tests a denser mesh raised one by half in one metal, and made a large imaginary one real in another."], "caution": "Some of these results are doubtful; see the notes after them.", "values": {"highest_mode_slope_cm-1_per_GPa": 3.5, "highest_mode_gruneisen_parameter": 0.96, "least_gruneisen_parameter_of_modes_from_50_cm-1": -0.1, "modes": [{"frequency_cm-1": 136, "symmetry": "Ag", "allowed_in": "Raman", "gruneisen_parameter": -0.1, "slope_cm-1_per_GPa": 0.0, "kinetic_energy_and_motion": "Ga 52%, V 48%"}, {"frequency_cm-1": 138, "symmetry": "B1u", "allowed_in": "infrared", "gruneisen_parameter": 1.3, "slope_cm-1_per_GPa": 0.9, "kinetic_energy_and_motion": "V 82%"}, {"frequency_cm-1": 142, "symmetry": "B1g", "allowed_in": "Raman", "gruneisen_parameter": 0.7, "slope_cm-1_per_GPa": 0.5, "kinetic_energy_and_motion": "Ga 70%, V 30%"}, {"frequency_cm-1": 168, "symmetry": "B3g", "allowed_in": "Raman", "gruneisen_parameter": 2.4, "slope_cm-1_per_GPa": 2.1, "kinetic_energy_and_motion": "V 57%, Ga 43%"}, {"frequency_cm-1": 177, "symmetry": "Au", "allowed_in": "neither Raman nor infrared", "gruneisen_parameter": 1.77, "slope_cm-1_per_GPa": 1.6, "kinetic_energy_and_motion": "V 90%"}, {"frequency_cm-1": 195, "symmetry": "Ag", "allowed_in": "Raman", "gruneisen_parameter": 1.95, "slope_cm-1_per_GPa": 2.0, "kinetic_energy_and_motion": "V 91%"}, {"frequency_cm-1": 196, "symmetry": "B1u", "allowed_in": "infrared", "gruneisen_parameter": 1.07, "slope_cm-1_per_GPa": 1.1, "kinetic_energy_and_motion": "V 72%"}, {"frequency_cm-1": 213, "symmetry": "B3u", "allowed_in": "infrared", "gruneisen_parameter": 2.17, "slope_cm-1_per_GPa": 2.4, "kinetic_energy_and_motion": "Ga 70%, V 28%"}, {"frequency_cm-1": 215, "symmetry": "B2u", "allowed_in": "infrared", "gruneisen_parameter": 1.09, "slope_cm-1_per_GPa": 1.2, "kinetic_energy_and_motion": "V 78%, Ga 20%"}, {"frequency_cm-1": 218, "symmetry": "B2u", "allowed_in": "infrared", "gruneisen_parameter": 1.77, "slope_cm-1_per_GPa": 2.0, "kinetic_energy_and_motion": "V 96%"}, {"frequency_cm-1": 233, "symmetry": "B3u", "allowed_in": "infrared", "gruneisen_parameter": 1.34, "slope_cm-1_per_GPa": 1.6, "kinetic_energy_and_motion": "V 97%"}, {"frequency_cm-1": 238, "symmetry": "B1g", "allowed_in": "Raman", "gruneisen_parameter": 1.22, "slope_cm-1_per_GPa": 1.5, "kinetic_energy_and_motion": "V 98%"}, {"frequency_cm-1": 241, "symmetry": "B3g", "allowed_in": "Raman", "gruneisen_parameter": 1.91, "slope_cm-1_per_GPa": 2.4, "kinetic_energy_and_motion": "V 57%, Ga 43%"}, {"frequency_cm-1": 243, "symmetry": "B1g", "allowed_in": "Raman", "gruneisen_parameter": 1.83, "slope_cm-1_per_GPa": 2.3, "kinetic_energy_and_motion": "V 72%, Ga 28%"}, {"frequency_cm-1": 243, "symmetry": "B2g", "allowed_in": "Raman", "gruneisen_parameter": 1.41, "slope_cm-1_per_GPa": 1.8, "kinetic_energy_and_motion": "V 100%"}, {"frequency_cm-1": 263, "symmetry": "Ag", "allowed_in": "Raman", "gruneisen_parameter": 2.24, "slope_cm-1_per_GPa": 3.1, "kinetic_energy_and_motion": "V 79%, Ga 21%"}, {"frequency_cm-1": 266, "symmetry": "B2u", "allowed_in": "infrared", "gruneisen_parameter": 2.05, "slope_cm-1_per_GPa": 2.8, "kinetic_energy_and_motion": "Ga 50%, V 49%"}, {"frequency_cm-1": 282, "symmetry": "B3g", "allowed_in": "Raman", "gruneisen_parameter": 1.35, "slope_cm-1_per_GPa": 2.0, "kinetic_energy_and_motion": "V 92%"}, {"frequency_cm-1": 305, "symmetry": "B1u", "allowed_in": "infrared", "gruneisen_parameter": 2.03, "slope_cm-1_per_GPa": 3.2, "kinetic_energy_and_motion": "V 51%, Ga 48%"}, {"frequency_cm-1": 316, "symmetry": "Ag", "allowed_in": "Raman", "gruneisen_parameter": 1.59, "slope_cm-1_per_GPa": 2.6, "kinetic_energy_and_motion": "V 82%, Ga 18%"}, {"frequency_cm-1": 357, "symmetry": "B3g", "allowed_in": "Raman", "gruneisen_parameter": 1.61, "slope_cm-1_per_GPa": 3.0, "kinetic_energy_and_motion": "V 93%"}, {"frequency_cm-1": 665, "symmetry": "B2u", "allowed_in": "infrared", "gruneisen_parameter": 0.98, "slope_cm-1_per_GPa": 3.4, "kinetic_energy_and_motion": "C 93%; stretches V–C"}, {"frequency_cm-1": 667, "symmetry": "B1u", "allowed_in": "infrared", "gruneisen_parameter": 0.87, "slope_cm-1_per_GPa": 3.0, "kinetic_energy_and_motion": "C 88%; stretches V–C"}, {"frequency_cm-1": 674, "symmetry": "Au", "allowed_in": "neither Raman nor infrared", "gruneisen_parameter": 0.75, "slope_cm-1_per_GPa": 2.6, "kinetic_energy_and_motion": "C 90%; stretches V–C"}, {"frequency_cm-1": 677, "symmetry": "B3u", "allowed_in": "infrared", "gruneisen_parameter": 0.76, "slope_cm-1_per_GPa": 2.7, "kinetic_energy_and_motion": "C 90%; stretches V–C"}, {"frequency_cm-1": 690, "symmetry": "B1u", "allowed_in": "infrared", "gruneisen_parameter": 0.95, "slope_cm-1_per_GPa": 3.4, "kinetic_energy_and_motion": "C 82%, V 18%; stretches V–C"}, {"frequency_cm-1": 699, "symmetry": "B2u", "allowed_in": "infrared", "gruneisen_parameter": 0.96, "slope_cm-1_per_GPa": 3.5, "kinetic_energy_and_motion": "C 95%; stretches V–C"}], "bulk_modulus_GPa": 191, "percent_change_of_axes_for_1_percent_of_volume": {"a": 0.26, "b": 0.49, "c": 0.24}}, "structure": {"cell": {"a": 2.971, "b": 10.171, "c": 7.938}, "sites": [["V", "4c", 0, 0.0395, 0.25], ["V", "8f", 0, 0.3719, 0.041], ["Ga", "4c", 0, 0.7456, 0.25], ["C", "4a", 0, 0, 0]], "relaxed_in": "r²SCAN", "starting_structure": "a calculated one from the Alexandria database"}, "ground_state": {"method": "r²SCAN", "program": "dft", "energy_above_hull_meV_per_atom": 15, "magnetic_order": "none"}, "notes_on_the_results": {"notes": ["If it's really a metal, free electrons largely hide the infrared lines.", "A separate calculation of its harmonic spectrum, by frozen waves, found no imaginary mode at its own wavevectors."]}, "run_times": {"this_property": ["r²SCAN relaxation in a fixed cell, 6 runs (10 atoms, 800 k-points): from 11 s (3 steps) to 32 s (4 steps) on 16 vCPUs, summing to 1.8 min.", "r²SCAN DFPT Γ-point phonons with their ground state, 3 runs (10 atoms, 800 k-points): 11 to 27 min each on 16 vCPUs, summing to 55 min.", "Together these used 15 vCPU-hours."]}}